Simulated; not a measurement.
{"formula": "Pd12Sn3Ge", "space_group": "P4/mmm", "property": "relaxed structure and formation energy", "method": {"name": "r²SCAN", "program": "dft", "known_error": "On alloys and other crystals with few anions or none in our tests, it missed measured formation enthalpies by 0.05 eV per atom and volumes by 1.5% on average. Its competing phases and elements may have used any of our builds. Put on one zero, their energies agreed within 0.13 meV per atom in nine of ten, but about one magnetic run in fifty ended in another state."}, "notes": ["A learned potential took the relaxation's first steps, and DFT finished it. No distortion of lower symmetry was looked for, except any that an order of spins or orbitals brings, so the crystal may be unstable against one.", "The values with spin–orbit coupling rest on a further run, with no atom moved. All the others leave it out.", "The hull is built from a list of measured and predicted phases of these elements, in the same method. Most of those were relaxed by a learned potential and then loosely by DFT, which in a few left the potential's cell as it was.", "In our tests the cohesive energies of 22 transition metals missed by 0.4 eV per atom on average, and a compound carries its elements' errors in proportion.", "The states at the Fermi level are averaged over about 0.1 eV.", "A label such as Pd1 counts that element's sites, in the structure's order.", "The formation energy is relative to fcc Pd (ferromagnetic in r²SCAN, unlike the real metal; the moments lower that metal by about 10 meV per Pd atom), grey Sn and diamond Ge.", "Our list of phases has no other structure of this formula, so none was compared.", "r²SCAN puts grey tin, the reference for Sn, about 0.1 eV per atom too far below white tin, the metal (against the real difference in Mehl et al., arXiv:2010.07168). So a metal's formation energy can be about 0.1 eV too high for each Sn atom, as our fit to measured intermetallics also finds, with a wide scatter. That changes its energy above the hull only where elemental Sn is a competing phase."], "structure": {"cell": {"a": 3.98, "c": 15.867}, "sites": [["Pd", "1a", 0, 0, 0], ["Pd", "1b", 0, 0, 0.5], ["Pd", "2g", 0, 0, 0.254], ["Pd", "4i", 0, 0.5, 0.1268], ["Pd", "4i", 0, 0.5, 0.381], ["Sn", "1c", 0.5, 0.5, 0], ["Sn", "2h", 0.5, 0.5, 0.2535], ["Ge", "1d", 0.5, 0.5, 0.5]], "relaxed_in": "r²SCAN", "before_relaxation": {"source": "a calculated one from the Alexandria database", "space_group": "P4/mmm", "cell": {"a": 4.016, "c": 16.024}, "sites": [["Pd", "1a", 0, 0, 0], ["Pd", "1b", 0, 0, 0.5], ["Pd", "2g", 0, 0, 0.2539], ["Pd", "4i", 0, 0.5, 0.1268], ["Pd", "4i", 0, 0.5, 0.3809], ["Sn", "1c", 0.5, 0.5, 0], ["Sn", "2h", 0.5, 0.5, 0.2534], ["Ge", "1d", 0.5, 0.5, 0.5]]}}, "values": {"formation_energy_eV_per_atom": -0.46, "energy_above_hull_meV_per_atom": 25, "cohesive_energy_eV_per_atom": 4.39, "band_gap_eV": 0.0, "states_at_fermi_level_per_eV_per_atom": 0.22, "unenhanced_sommerfeld_coefficient_mJ_per_K2_per_mol_of_atoms": 0.53, "density_g_per_cm3": 11.27, "volume_Å3_per_atom": 15.71, "magnetic_order": "none", "formation_energy_with_spin_orbit_eV_per_atom": -0.456, "band_gap_with_spin_orbit_eV": 0.0, "states_at_fermi_level_with_spin_orbit_per_eV_per_atom": 0.24, "dimensions_of_bonding": 3, "is_polar": false, "nearest_neighbours_Å": {"Pd–Ge": 2.74, "Pd–Pd": 2.74, "Pd–Sn": 2.81}, "neighbours": {"Pd1, Pd3 and Pd4": "4 Sn at 2.81 to 2.83 Å and 8 Pd at 2.81 to 2.83 Å [cuboctahedron]", "Pd2": "8 Pd at 2.74 Å and 4 Ge at 2.81 Å [cuboctahedron]", "Pd5": "8 Pd (2 at 2.74, 4 at 2.81 and 2 at 2.83 Å), 2 Ge at 2.74 Å and 2 Sn at 2.84 Å [cuboctahedron]", "Sn1 and Sn2": "12 Pd at 2.81 to 2.84 Å [cuboctahedron]", "Ge": "12 Pd (8 at 2.74 and 4 at 2.81 Å) [cuboctahedron]"}, "shortest_distances_of_other_pairs_Å": {"Sn–Ge": 3.91, "Sn–Sn": 3.98, "Ge–Ge": 3.98}, "lowest_mixture_of_other_formulas": [{"formula": "Pd3Sn", "space_group": "Pm-3m", "share_of_atoms": 0.75, "formation_energy_eV_per_atom": -0.5, "structure_is_from": "the Materials Project"}, {"formula": "Pd3Ge", "space_group": "Pnma", "share_of_atoms": 0.25, "formation_energy_eV_per_atom": -0.439, "structure_is_by_analogy": true}], "energy_above_that_mixture_meV_per_atom": 25}, "notes_on_the_results": {"notes": ["The relaxed crystal is itself among the listed phases, one from Alexandria.", "No lower state came from starting with parallel spins."]}, "run_times": {"relaxation_and_ground_state": ["The learned potential PET-MAD, first guess at the structure, which DFT may not use (16 atoms): 10 s on 4 vCPUs (Intel Xeon).", "r²SCAN single point, 2 runs (16 atoms): 19 s (32 k-points, spin-polarised) and 19 s (243 k-points, light settings) on 4 vCPUs (Intel Xeon).", "r²SCAN single point, 3 runs (16 atoms): from 8 s (243 k-points, spin-polarised, light settings) to 19 s (864 k-points) on 16 vCPUs (AMD EPYC), summing to 37 s.", "r²SCAN relaxation (16 atoms, 196 k-points, 4 steps): 16 s on 16 vCPUs (Intel Xeon).", "r²SCAN single point with band energies (16 atoms, 196 k-points, bands at 111 k-points): 35 s on 16 vCPUs (Intel Xeon).", "r²SCAN single point with density of states (16 atoms, 98 k-points, 784-point k-mesh for the density of states): 10 s on 16 vCPUs (AMD EPYC).", "r²SCAN+SOC single point with density of states (16 atoms, 98 k-points, 784-point k-mesh for the density of states): 70 s on 16 vCPUs (Intel Xeon).", "Together these used 48 vCPU-minutes."]}}